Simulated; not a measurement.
{"formula": "Ni2GeSi", "space_group": "Pmc2_1", "property": "surface energy and work function", "of": {"face": "(0 1 1)", "terminations": ["half a plane of Ge, with Ge at 0.64 Å and 2 Ni at 0.82 Å beneath it as cut", "half a plane of Ge, with Si at 0.77 Å beneath it as cut"]}, "method": {"name": "r²SCAN on a slab", "program": "dft", "known_error": "In our r²SCAN tests, work functions were 0.2 eV too low on average and up to 0.7 (37 faces of 16 crystals), and five elements' mean surface energies within 21% of measurement; compounds' are untested."}, "notes": ["The slab has no spin, so any moment that Ni would take up at the face is left out.", "The surface stress is rough: in our test on one face of a metal, it went from 0.8 to 1.9 N/m with the mesh and the thickness.", "The cut leaves half of one plane on each side, and a face that ends in a whole plane can have very different values.", "The slab's two sides differ, so its energy and stress are their means, and any pair of numbers is in the order of the terminations.", "The slab is bare and stoichiometric. A learned potential (PET-OMat) chose its cut and starting positions, from which r²SCAN relaxed it, with its middle held. A reconstruction may have been missed, and no other thickness was tried."], "caution": "Some of these results are doubtful; see the notes after them.", "structure": {"cell": {"a": 3.388, "b": 5.701, "c": 5.218}, "sites": [["Ni", "2a", 0, 0.057, 0], ["Ni", "2b", 0.5, 0.4369, 0.0117], ["Ge", "2a", 0, 0.3334, 0.3251], ["Si", "2b", 0.5, 0.1645, 0.6952]], "relaxed_in": "r²SCAN", "starting_structure": "a calculated one from the Open Quantum Materials Database", "slab": {"atoms": 48, "thickness_A": 11.5, "surface_cell": {"a": 6.78, "b": 7.73, "gamma": 90.0}}}, "values": {"mean_surface_energy_J_per_m2": 1.73, "work_function_eV": [4.67, 4.77], "mean_tensile_surface_stress_averaged_over_directions_N_per_m": 2.1, "outer_atoms_move_out_from_slab_middle_A": [{"Ge": -0.04}, {"Ge": -0.22}]}, "ground_state": {"method": "r²SCAN", "program": "dft", "energy_above_hull_meV_per_atom": 47, "magnetic_order": "none"}, "notes_on_the_results": {"notes": ["Relaxing forms new Ge–Si bonds of 2.54 Å in place of severed ones.", "It moves Ge atoms by up to 1.3 Å, so the values are of a face that has rearranged, and may no longer end as it was cut.", "The cut breaks 15.3 Ni–Ge (2.32 to 2.43 Å), 11.5 Ge–Si (2.74 Å), 11.5 Ni–Si (2.35 to 2.47 Å) and 7.6 Ni–Ni (2.69 to 2.71 Å) bonds per nm², for the two new faces together.", "Another cut of this face gives 1.7 J/m², as the mean of its two sides.", "The remaining notes are on the crystal's structure and ground state.", "Another structure of this formula, one from OQMD in space group Pmn2_1, lies 11 meV per atom below the crystal."]}, "run_times": {"this_property": ["The learned potential PET-OMat, first guess at the structure, which DFT may not use (8 atoms): 10 s on 4 vCPUs (AMD EPYC).", "The learned potential PET-OMat, screening and relaxations of candidate slabs, 3 runs (at most 112 atoms): from 59 s (1 face) to 5.3 min (14 faces) on 16 vCPUs (AMD EPYC), summing to 7.3 min.", "r²SCAN relaxation in a fixed cell, 4 runs (cell with vacuum): from 34 s (24 atoms, 55 k-points, 5 steps) to 2.8 min (48 atoms, 30 k-points, 12 steps) on 16 vCPUs (AMD EPYC), summing to 6.1 min.", "r²SCAN single point, 8 runs: from 19 s (8 atoms, 1,904 k-points) to 2.3 min (48 atoms, 88 k-points, cell with vacuum) on 16 vCPUs (AMD EPYC), summing to 7.4 min.", "Together these used 5.6 vCPU-hours.", "These runs were for 4 cuts of its faces together."]}}